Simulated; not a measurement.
{"formula": "BaBi2O4", "space_group": "C2/m", "property": "point defect", "of": {"defect": "La on Ba's site"}, "method": {"name": "r²SCAN+rVV10 supercell at one k-point, searched from several starting structures in PBEsol, relaxed in VASP, given its energies by single points in our DFT code, corrected for its size, and set against HSE06's band edges", "program": "VASP 6.6.1 for the supercells' structures, with our DFT code for their energies, our DFT code for the band edges and the permittivity, and pydefect 0.10.1 for the correction", "known_error": "Twenty donors' levels were 0.15 eV from measured ones on average, but the seven deeper than 0.1 eV were 0.4 off and the worst 1.4; formation energies were 0.5 eV off for Schottky and Frenkel pairs, nearly all in halides, and a like calculation of neutral oxygen vacancies was 0.8 eV off. All those tests but the oxygen vacancies' had VASP's energies for the supercells, and not our DFT code's. The cells weren't relaxed again in our DFT code, which would usually change the energies only slightly."}, "notes": ["Charges from +1 to −1 were calculated, in a supercell of 56 atoms whose images lie 10.7 Å apart. There, at one mean-value k-point, away from Γ, VASP relaxed ten defect structures with PBEsol, and then, with r²SCAN+rVV10, the best at each charge that the defect held. A relaxation stops, often at its first step in the second functional, once it is predicted to gain under 4 meV more in the first or 8 meV in the second, and that gain is counted. One that runs out of steps may have up to 50 meV left. The size correction (after Kumagai and Oba) uses a static permittivity of 9 to 38 by axis.", "Only the nearest neighbours are listed, so longer bonds may be left out. In such a compound of Bi, HSE06's gap may be too wide as well as too narrow, and the levels' depths err with it. The edges' error also passes into the formation energies of charged states, and of those with a shallow or localised carrier.", "The remaining notes are on the crystal's structure and ground state.", "Without spin–orbit coupling, a wide gap in r²SCAN+rVV10 of an oxide of Bi is typically within about 10% of the measured edge of absorption.", "With spin–orbit coupling a gap in r²SCAN+rVV10 is usually too narrow, so it needn't be nearer the real one than the gap without."], "caution": "Some of these results are doubtful; see the notes after them.", "values": {"host_band_gap_eV": 3.72, "stable_charges": [1, 0], "further_charges_may_be_stable": true, "transition_levels": [{"charges": "+1/0", "above_valence_band_eV": 3.69, "below_conduction_band_eV": 0.02, "kind": "shallow donor"}], "formation_energy_with_fermi_level_at_valence_band_top_eV": {"+1": -2.09, "0": 1.6}, "formation_energy_with_fermi_level_in_mid_gap_eV": -0.23, "growth_for_these_energies": {"favours_the_defect": "most", "chemical_potentials_from_elements_at_0_K_eV": {"La": -6.34, "Ba": -4.18}, "in_equilibrium_with": ["elemental Bi", "solid La₃Bi₅O₁₂ (structure by analogy)"]}}, "structure": {"cell": {"a": 19.614, "b": 4.425, "c": 6.076, "beta": 91.65}, "sites": [["Ba", "4i", 0.232, 0, 0.2672], ["Bi", "4i", 0.0993, 0, 0.8142], ["Bi", "4i", 0.4296, 0, 0.736], ["O", "4i", 0.0843, 0, 0.165], ["O", "4i", 0.2022, 0, 0.8403], ["O", "4i", 0.3367, 0, 0.5785], ["O", "4i", 0.4033, 0, 0.0739]], "relaxed_in": "r²SCAN+rVV10", "starting_structure": "a calculated one, made by putting other elements into a structure from the Materials Project or the Crystallography Open Database and relaxing it with the learned potential PET-OMat"}, "ground_state": {"method": "r²SCAN+rVV10", "program": "our DFT code", "energy_above_hull_meV_per_atom": 0, "magnetic_order": "none"}, "notes_on_the_results": {"notes": ["Aligned by the mean electrostatic potential, HSE06's valence-band top lies 0.52 eV below r²SCAN+rVV10's, and its conduction-band bottom 0.19 eV above r²SCAN+rVV10's, whose gap is 3.02 eV with the supercell's settings. These values leave out spin–orbit coupling, which narrows the ground state's gap by 0.16 eV. Unless it is said below, a deep level stays put while those edges move, so its depth changes by that edge's shift.", "The formation energies and levels are from single points in our DFT code with r²SCAN+rVV10, at the same k-point, on the structures that VASP relaxed: the perfect cell's and the defect's at a charge of +1. The elements' energies are our DFT code's too, as the chemical potentials are. The structures, the spins, the orbitals that decide which states count and the band masses are VASP's. So are r²SCAN's own gap and band edges above.", "The level (+1/0) is shallow: no deeper state of its electron was found by a search that began in PBEsol, and a hydrogen-like model with a calculated band mass of 0.47 free-electron masses binds it by roughly 0.025 eV.", "At a charge of +1, it has 7 O at 2.39 to 3.13 Å, where Ba had 7 O at 2.64 to 2.95 Å.", "Where La has a partly filled d or f shell, its levels are less sure, since r²SCAN misplaces such a shell. At a charge of −1 the extra electrons spread widely from each of the search's usual starting structures that settled in PBEsol, whose conduction band lies too low. So four distorted starting structures were relaxed again at a k-point where that band lies 0.36 eV higher. None gave a settled structure with those electrons localised in the gap. A DX centre isn't ruled out.", "O₂ is taken as no richer than at 1000 K and 1 bar, and all else is at 0 K. With the Fermi level less than 2.09 eV above the valence-band top its energy is below zero, so it would form until it had pushed the Fermi level back.", "The remaining notes are on the crystal's structure and ground state.", "The crystal's relaxation moved far from the starting structure."]}, "run_times": {"this_property": ["Our DFT code, r²SCAN single point (14 atoms, 36 k-points): 8 s on 4 vCPUs (AMD EPYC 9R45).", "Our DFT code, r²SCAN single point (14 atoms, 144 k-points): 12 s on 16 vCPUs (AMD EPYC).", "Our DFT code, r²SCAN single point with band energies, 4 runs (14 atoms): from 13 s (100 k-points, bands at 4 k-points) to 29 s (36 k-points, bands at 90 k-points) on 4 vCPUs (Intel Xeon), summing to 86 s.", "Our DFT code, HSE06 single point with band energies (14 atoms, 25 k-points, bands at 6 k-points): 93 s on 16 vCPUs (AMD EPYC).", "Our DFT code, r²SCAN DFPT Γ-point phonons, permittivity and Born charges with their ground state (14 atoms, 36 k-points, further k-points of its own for the field's response): 1.7 min on 4 vCPUs (Intel Xeon 6975P-C).", "pydefect, finite-size charge corrections, 9 runs: 2 to 3 s each on 4 vCPUs (AMD EPYC), summing to 22 s.", "Our DFT code, r²SCAN+rVV10 single point, 2 runs (56 atoms, 1 k-point): 23 s (charged cell) and 27 s on 4 vCPUs (Intel Xeon).", "Our DFT code, r²SCAN+rVV10 single point with band energies (14 atoms, 100 k-points, bands at 4 k-points): 35 s on 4 vCPUs (Intel Xeon).", "Its runs, timed or not, include those on the perfect crystal, and any on an element, but not those behind its hull of competing phases."]}}